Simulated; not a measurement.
{"material": "amorphous Sb₂₄Se₇₆", "family": "infrared chalcogenide glasses", "design": {"base": "Se", "second": "Sb", "second_percent": 24, "third": null, "third_percent": 0, "fourth": null, "fourth_percent": 0}, "nominal_atomic_percent": {"Sb": 24.0, "Se": 76.0}, "method": "One cell of this glass. A learned potential (a NEP) made a melt of about 100 atoms at 1400 K. The DFT code then cooled it on r²SCAN+rVV10's own forces, from 1200 to 300 K at 14 K/ps under 0.3 GPa, at Γ, with large-core PAW datasets, a cutoff of 300 eV, a smearing of 0.15 eV, steps of 10 fs and a loose convergence of the electrons. It then relaxed the atoms and the volume at 0 K, with its usual datasets. One cell's values scatter about the glass's. The load was chosen to bring six trial glasses near their measured densities when a learned potential cooled them. So fast a quench leaves more disorder than a real glass has, and the composition may really crystallise or unmix. The DFT code calculated the cells in r²SCAN+rVV10 at Γ, without spin. A cell counts as relaxed if no force is over 0.15 eV/Å. A learned potential proposes how the ions follow a strain or a field, and directions in which it slides are pinned. That can leave one cell's modulus a fifth too high. The moduli are Voigt's averages, an upper bound. Neighbours are counted within 0.4 Å of the sum of their covalent radii but not across four-membered rings, and their means are over the atoms. The mean bond length averages each kind of bond's median. The formation energy is from the elements' crystals, in the same build and at the same cutoff but on their own k-meshes, with no correction. The electrons' responses are plain r²SCAN's. ε∞ and the Born charges are by perturbation theory, on a shifted 2×2×2 mesh. The spectrum is the DFT code's, of independent electrons on a 2×2×2 mesh, with the empty bands raised by HSE06's shift. Tauc's line is fitted where α is 100,000 to 400,000 per cm. The index is at 1550 nm, from that spectrum alone. The index leaves out the defects' absorption, below the Tauc gap or under 0.25 eV in r²SCAN. From that cut up to the foot of the range of Tauc's fit, or to 0.2 eV above the cut if that is higher, ε₂ is capped by a curve of Tauc's form, (1 − cut/E)², which is scaled to meet the spectrum there, so that ε₂ falls to zero with no step. That shape is a choice. The cut, and the share of ε₂ that the cap keeps, are the whole glass's. A nearly gapless cell's index can be a fifth from the others'. In plain r²SCAN this cell's gap is 1.35 eV at Γ, but 1.18 eV on the spectrum's mesh, so a gap at Γ overstates its band gap.", "check_against_measurements": "None of these values has been checked against measurements.", "atoms_in_the_cell": {"Sb": 24, "Se": 76}, "density_g_per_cm3": 4.625, "youngs_modulus_gpa": null, "mean_coordination": 2.24, "mean_bond_length_angstrom": 2.525, "formation_energy_ev_per_atom": -0.071, "static_dielectric_constant": 12.442, "refractive_index": 2.806, "tauc_gap_ev": 1.546, "bulk_modulus_gpa": null, "shear_modulus_gpa": null, "electronic_dielectric_constant": 7.881, "hse06_gap_between_levels_at_gamma_ev": 1.877, "failures": [], "structure_relaxed_by_dft": {"cubic_cell_side_angstrom": 14.742, "positions_angstrom": {"Sb": [[9.138, 5.956, 1.004], [11.775, 12.148, 3.186], [8.892, 5.102, 5.363], [3.421, 14.578, 2.945], [8.605, 12.992, 13.784], [9.594, 1.224, 5.2], [6.282, 7.623, 2.991], [13.826, 0.342, 12.011], [4.628, 1.662, 5.809], [3.034, 6.803, 0.076], [4.894, 12.345, 6.469], [11.113, 13.337, 10.198], [8.889, 10.732, 6.366], [6.027, 9.376, 8.638], [9.49, 10.096, 11.582], [14.305, 5.533, 13.539], [12.951, 10.783, 14.184], [0.105, 9.347, 2.173], [2.782, 2.866, 13.299], [11.34, 3.097, 14.039], [14.69, 9.547, 6.052], [13.661, 3.985, 2.847], [1.612, 13.399, 0.073], [0.107, 5.358, 5.907]], "Se": [[7.674, 2.932, 6.069], [12.779, 12.956, 0.933], [8.868, 3.667, 14.527], [8.755, 4.847, 11.382], [11.37, 14.43, 12.597], [9.702, 8.627, 4.956], [0.8, 10.079, 14.548], [3.915, 4.694, 1.387], [3.274, 9.846, 3.747], [2.579, 0.095, 5.402], [3.478, 14.53, 13.287], [5.317, 14.489, 0.023], [2.924, 4.156, 9.096], [0.281, 12.86, 12.637], [12.341, 14.502, 4.304], [14.64, 11.209, 8.022], [1.928, 11.596, 4.569], [2.251, 8.425, 6.864], [6.462, 10.422, 5.543], [9.828, 14.732, 7.488], [0.602, 6.4, 0.997], [1.768, 2.301, 8.241], [8.544, 8.918, 2.88], [13.545, 14.161, 9.639], [12.26, 5.252, 0.387], [13.28, 7.841, 12.557], [6.503, 8.65, 0.503], [2.016, 8.095, 10.549], [12.899, 7.921, 7.046], [10.245, 5.639, 7.586], [5.857, 11.943, 8.881], [13.818, 13.93, 6.0], [5.307, 2.15, 11.106], [6.281, 14.518, 6.581], [5.656, 0.029, 10.338], [11.136, 3.352, 3.06], [0.149, 0.802, 0.567], [1.974, 0.847, 10.128], [12.66, 12.138, 7.098], [12.221, 2.62, 8.674], [0.506, 6.651, 9.577], [5.068, 5.823, 6.766], [2.087, 6.344, 4.314], [13.205, 7.82, 9.38], [11.824, 10.873, 10.733], [7.694, 5.956, 9.554], [3.895, 4.955, 4.916], [10.855, 5.774, 11.321], [5.139, 1.735, 3.256], [1.661, 2.61, 0.908], [4.478, 11.009, 2.048], [10.992, 7.585, 12.964], [5.343, 12.809, 3.278], [6.12, 12.296, 14.417], [11.55, 1.654, 1.478], [2.626, 5.571, 12.637], [0.194, 11.971, 2.942], [0.035, 2.941, 5.022], [7.167, 5.233, 2.552], [9.722, 10.704, 14.215], [5.032, 3.514, 14.443], [12.34, 9.244, 1.537], [3.457, 13.937, 9.569], [13.18, 6.251, 4.122], [7.562, 6.998, 13.934], [11.914, 4.146, 6.861], [10.078, 1.784, 8.982], [7.049, 6.908, 6.034], [9.563, 13.335, 2.377], [2.548, 9.696, 8.792], [8.283, 12.45, 11.257], [8.3, 13.839, 4.323], [8.686, 9.38, 8.585], [5.168, 3.523, 9.138], [5.922, 8.847, 11.206], [5.66, 6.585, 10.546]]}}, "notes_on_the_results": {"why_null": "Values of youngs_modulus_gpa, bulk_modulus_gpa and shear_modulus_gpa that aren't known to be sound are left out."}, "run_times": ["melt and quench on a learned NEP in LAMMPS, and an anneal on PET-MAD-S 1.6, of which only 4 hot melts are used here, 6 runs (100 atoms): 764 to 901 s each on 4 vCPUs (Intel Xeon).", "r²SCAN+rVV10 dynamics in the DFT code, for one of a quench's four stages, 16 runs (100 atoms): 167 to 248 s each on one H100.", "r²SCAN+rVV10 relaxation, 4 runs (100 atoms): 105 to 723 s each on 8 vCPUs (AMD EPYC, Intel Xeon).", "r²SCAN optical spectrum and HSE06 levels in the DFT code, 4 runs (100 atoms): 148 to 445 s each on 16 vCPUs (AMD EPYC, Intel Xeon).", "r²SCAN+rVV10 elastic constants in the DFT code, with the ions' moves proposed by the learned potential PET-MAD-S 1.6, 4 runs (100 atoms): 197 to 496 s each on 16 vCPUs (AMD EPYC, Intel Xeon).", "r²SCAN response to a field in the DFT code, 4 runs (100 atoms): 23 to 32 s each on one H100.", "r²SCAN+rVV10 force constants in the DFT code, along moves proposed by the learned potential PET-MAD-S 1.6, 4 runs (100 atoms): 242 to 369 s each on 16 vCPUs (Intel Xeon)."]}